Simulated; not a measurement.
{"formula": "SrMg2Ag", "space_group": "Cmcm", "property": "surface energy and work function", "of": {"face": "(0 0 1)", "termination": "Mg, with SrAg at 1.63 Å beneath it as cut"}, "method": {"name": "r²SCAN on a slab", "program": "dft", "known_error": "In our r²SCAN tests, work functions were 0.2 eV too low on average and up to 0.7 (37 faces of 16 crystals), and five elements' mean surface energies within 21% of measurement; compounds' are untested."}, "notes": ["The surface stress is rough: in our test on one face of a metal, it went from 0.8 to 1.9 N/m with the mesh and the thickness.", "The cut breaks 15.7 Sr–Mg (3.66 Å), 7.9 Mg–Ag (2.90 Å) and 7.9 Mg–Mg (3.19 Å) bonds per nm², for the two new faces together.", "The slab is bare and stoichiometric. A learned potential (PET-OMat) chose its cut and starting positions, from which r²SCAN relaxed it. A reconstruction may have been missed, and no other thickness was tried."], "structure": {"cell": {"a": 4.519, "b": 11.272, "c": 8.503}, "sites": [["Sr", "4c", 0, 0.0536, 0.25], ["Mg", "8f", 0, 0.3395, 0.0579], ["Ag", "4c", 0, 0.7707, 0.25]], "relaxed_in": "r²SCAN", "starting_structure": "a calculated one from the Materials Cloud three-dimensional crystals database, as copied in the data set Massive Atomic Diversity", "slab": {"atoms": 16, "thickness_A": 17.0, "surface_cell": {"a": 4.52, "b": 6.07, "gamma": 68.2}}}, "values": {"surface_energy_J_per_m2": 0.78, "work_function_eV": 3.34, "tensile_surface_stress_averaged_over_directions_N_per_m": 0.1, "outer_atoms_move_out_from_slab_middle_A": {"Mg": -0.2}}, "ground_state": {"method": "r²SCAN", "program": "dft", "energy_above_hull_meV_per_atom": 0, "magnetic_order": "none"}, "run_times": {"this_property": ["The learned potential PET-OMat, first guess at the structure, which DFT may not use (8 atoms): 7 s on 4 vCPUs (AMD EPYC).", "The learned potential PET-OMat, screening and relaxations of candidate slabs, 3 runs (at most 112 atoms): from 21 s (1 face) to 1.9 min (13 faces) on 16 vCPUs (Intel Xeon), summing to 2.6 min.", "r²SCAN relaxation in a fixed cell, 3 runs (cell with vacuum): from 16 s (16 atoms, 64 k-points, 3 steps) to 53 s (40 atoms, 20 k-points, 4 steps) on 16 vCPUs (AMD EPYC), summing to 1.7 min.", "r²SCAN single point, 6 runs: from 10 s (8 atoms, 1,008 k-points) to 45 s (8 atoms, 1,015 k-points) on 16 vCPUs (AMD EPYC), summing to 2.6 min.", "Together these used 1.9 vCPU-hours.", "These runs were for 3 cuts of its faces together."]}}